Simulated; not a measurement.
{"material": "AlN with Ca on 8.33% of the cation sites and Si on 8.33% of the cation sites, as a (0001) film at +3% biaxial strain", "wanted": "its permittivity, stiffness and piezoelectric constants", "series": ["AlN with 4 X on cation sites and 4 Si on cation sites, in a cell of 48 formula units, as a film at +3% strain: the element X changes", "AlN with 4 Ca on cation sites and 4 X on cation sites, in a cell of 48 formula units, as a film at +3% strain: the element X changes", "AlN with 4 Ca on cation sites and 4 Si on cation sites, in a cell of 48 formula units, as a film: the strain changes", "AlN with n Ca on cation sites and n Si on cation sites, in a cell of 48 formula units, as a film at +3% strain: the number n changes"], "method": "Plane-wave PAW DFT in our DFT code, at 0 K, in a neutral periodic cell of 48 formula units, Al40Ca4Si4N48, with a smooth cutoff centred at 570 eV (510 in HSE06). Structures were searched with the learned potential PET-MAD, and relaxed on the forces of r²SCAN+rVV10. The cations are in one fixed quasi-random arrangement. The film is a bulk cell with no surfaces, whose plane is held at this strain from the same composition's stress-free wurtzite phase (positive is tensile). Its height is free. Values in r²SCAN, PBEsol and LDA are each relaxed again in that functional, on its own lattice. Gaps are between the last filled and the first empty level on four k-points that include Γ, after a search for lower electronic states, and HSE06's are on the r²SCAN+rVV10 structures. Optical permittivities and Born charges are by perturbation theory, on k-points that our DFT code refines. The ions' harmonic response, the stiffness and the Berry phases are by finite differences on the k-point (¼, ¼, ¼).", "definitions": "Permittivities are relative and at fixed strain, stiffnesses are at fixed field, and piezoelectric constants are the proper ones. All are those of one domain, with no part from moving walls, hopping defects or a change of phase. Axis 3 is c, from a cation to the anion that it bonds along c, and the tensors are averaged about it. d33f = e33/C33 and e31f = e31 − e33·C13/C33 are a clamped film's, kt² = e33²/(e33² + ε₀·ε33·C33), and the sound speed is the longitudinal one at open circuit. Stiffnesses are the slopes of the stress in the strained state, and C13 is that of σ3. The effective polar frequency is that at which one vibration with all the Born charges' strength would give the ions' part of the permittivity. The shifts are means along axis 3, for a field or a strain along it, and linearity is tested only there. Coordinations are Hoppe's effective ones.", "known_errors": ["Mean errors of r²SCAN+rVV10 against measurements at room temperature, with marks that were set beforehand: undoped wurtzites' stiffness, 5% on 15 values (mark 10%); undoped wurtzites' piezoelectric constants, 17% on 6 values (mark 20%); undoped wurtzites' static permittivity, 8% on 5 values (mark 15%); AlScN's stiffness, 5% on 14 values (mark 10%) and 8% on 6 changes with doping (mark 50%); AlScN's piezoelectric constants e, 10% on 11 values (mark 20%) and 22% on 2 changes with doping (mark 50%); AlScN's piezoelectric constants d, 13% on 7 values (mark 30%); d33 in wurtzite alloys other than AlScN, 57% on 4 values (mark 30%), which misses; their gain in d33, 37% on 6 changes with doping (mark 50%); AlN alloys' coupling, 36% on 7 values (mark 30%) and 65% on 2 changes with doping (mark 50%), which misses; AlN alloys' sound speed, 6% on 5 values (mark 7%) and 20% on 3 changes with doping (mark 50%); AlN alloys' static permittivity, 19% on 8 values (mark 20%); wurtzites' optical permittivity, 12% on 11 values (mark 10%) and 37% on 5 changes with doping (mark 50%), which misses.", "For AlN and its alloys alone, the sizes were off by these amounts: static permittivity −35 to +15% (9 values); constants e −13 to +24% (14 values); constants d −22 to +28% (9 values); coupling −4 to +94% (7 values); stiffness −16 to +14% (19 values); optical permittivity −6 to −3% (3 values).", "Most alloys' measured values are films' or resonators', and laboratories differ by up to about half, so that error may not all be the method's. Strained films, GaN's piezoelectric constants and hosts other than AlN, GaN and ZnO weren't checked against measurements.", "Against denser k-meshes, in three alloys, the semilocal permittivities, stiffnesses and e33 moved by 0.2% at most, and the shears' e by under 2%.", "In 8 polar cells VASP, along our DFT code's patterns of shifts, differed on average by 12.6% in the ions' part of ε33, 1.2% in e33 and 0.3% in C33.", "In 12 nitride alloys, the standard deviation between two or three quasi-random arrangements was 0 to 8% in e33, 1 to 12% in d33f and 0 to 5% in ε33."], "phases": {"wurtzite": {"static_permittivity_33": {"r²SCAN+rVV10": 10.47, "r²SCAN": 10.5, "PBEsol": 11.3, "LDA": 11.02}, "static_permittivity_11": {"r²SCAN+rVV10": 9.11, "r²SCAN": 9.17, "PBEsol": 9.66, "LDA": 9.39}, "optical_permittivity_33": {"r²SCAN+rVV10": 4.55, "r²SCAN": 4.53, "PBEsol": 4.99, "LDA": 4.88}, "optical_permittivity_11": {"r²SCAN+rVV10": 4.44, "r²SCAN": 4.42, "PBEsol": 4.83, "LDA": 4.73}, "e33_C_per_m2": {"r²SCAN+rVV10": 2.11, "r²SCAN": 2.06, "PBEsol": 2.24, "LDA": 2.31}, "e31_C_per_m2": {"r²SCAN+rVV10": -0.4, "r²SCAN": -0.37, "PBEsol": -0.44, "LDA": -0.47}, "e15_C_per_m2": {"r²SCAN+rVV10": -0.15, "r²SCAN": -0.13, "PBEsol": -0.17, "LDA": -0.2}, "d33f_pm_per_V": {"r²SCAN+rVV10": 8.08, "r²SCAN": 7.89, "PBEsol": 9.51, "LDA": 9.43}, "e31f_C_per_m2": {"r²SCAN+rVV10": -1.26, "r²SCAN": -1.19, "PBEsol": -1.45, "LDA": -1.54}, "thickness_coupling_kt2_percent": {"r²SCAN+rVV10": 15.5, "r²SCAN": 14.9, "PBEsol": 17.5, "LDA": 18.3}, "C33_GPa": {"r²SCAN+rVV10": 261, "r²SCAN": 262, "PBEsol": 235, "LDA": 245}, "C11_GPa": {"r²SCAN+rVV10": 306, "r²SCAN": 304, "PBEsol": 287, "LDA": 302}, "C12_GPa": {"r²SCAN+rVV10": 97, "r²SCAN": 94, "PBEsol": 95, "LDA": 102}, "C13_GPa": {"r²SCAN+rVV10": 107, "r²SCAN": 105, "PBEsol": 106, "LDA": 113}, "C44_GPa": {"r²SCAN+rVV10": 116, "r²SCAN": 116, "PBEsol": 108, "LDA": 112}, "sound_speed_along_c_km_per_s": {"r²SCAN+rVV10": 9.93, "r²SCAN": 9.92, "PBEsol": 9.55, "LDA": 9.68}, "gap_eV": {"r²SCAN+rVV10": 3.33, "r²SCAN": 3.33, "PBEsol": 2.72, "LDA": 2.94, "HSE06": 4.11}, "lattice_constants_A": {"r²SCAN+rVV10": [3.235, 4.926], "r²SCAN": [3.239, 4.935], "PBEsol": [3.243, 4.924], "LDA": [3.217, 4.882]}, "what_explains_them_in_r²SCAN+rVV10": {"c_over_a": 1.523, "mean_u": 0.3909, "least_and_most_buckling_of_a_column_A": [0.28, 0.67], "volume_per_cation_site_A3": 22.32, "density_g_per_cm3": 3.137, "by_element": {"Al": {"coordination": 3.9, "bond_A": 1.917, "bader_charge_e": 2.49, "born_charge_11_33_e": [2.57, 2.73], "shift_against_N_pm_per_MV_per_cm": 0.27, "shift_against_N_pm_per_percent_of_strain": 1.19}, "Ca": {"coordination": 4.1, "bond_A": 2.256, "bader_charge_e": 1.44, "born_charge_11_33_e": [2.11, 2.24], "shift_against_N_pm_per_MV_per_cm": 0.23, "shift_against_N_pm_per_percent_of_strain": 1.95}, "Si": {"coordination": 3.9, "bond_A": 1.804, "bader_charge_e": 3.1, "born_charge_11_33_e": [3.11, 3.32], "shift_against_N_pm_per_MV_per_cm": 0.19, "shift_against_N_pm_per_percent_of_strain": 0.82}, "N": {"coordination": 3.7, "bond_A": 1.907, "bader_charge_e": -2.45, "born_charge_11_33_e": [-2.58, -2.74]}}, "mean_stress_in_the_plane_GPa": 10.9, "effective_polar_frequency_11_33_per_cm": [582, 550], "ions'_part_of_the_permittivity_33": {"linear": 5.92, "between fields of ±1 MV/cm": 5.92}, "with_the_ions_clamped": {"e33_C_per_m2": -0.29, "C33_GPa": 401}, "ions'_part_of_e33_C_per_m2": {"linear": 2.4, "between strains of ±0.5%": 2.41}}}}, "changes": {"from": "AlN with Ca on 8.33% of the cation sites and Si on 8.33% of the cation sites, as a (0001) film at 0% biaxial strain", "the wurtzite phase's static permittivity along c": {"r²SCAN+rVV10": 0.52, "r²SCAN": 0.54, "PBEsol": 0.65, "LDA": 0.61, "methods_agree_on_the_sign": "yes"}, "the wurtzite phase's e33, in C/m²": {"r²SCAN+rVV10": 0.59, "r²SCAN": 0.6, "PBEsol": 0.65, "LDA": 0.64, "methods_agree_on_the_sign": "yes"}, "the wurtzite phase's d33 with its plane clamped, in pm/V": {"r²SCAN+rVV10": 3.52, "r²SCAN": 3.48, "PBEsol": 4.33, "LDA": 4.24, "methods_agree_on_the_sign": "yes"}, "the wurtzite phase's thickness coupling kt², in %": {"r²SCAN+rVV10": 8.2, "r²SCAN": 8.1, "PBEsol": 9.5, "LDA": 9.7, "methods_agree_on_the_sign": "yes"}, "the wurtzite phase's C33, in GPa": {"r²SCAN+rVV10": -72, "r²SCAN": -70, "PBEsol": -72, "LDA": -76, "methods_agree_on_the_sign": "yes"}}, "r²SCAN+rVV10_structure_of_the_wurtzite_phase": {"cell_A": [[9.705, 0.0, 0.0], [0.0, 11.206, 0.0], [0.0, 0.0, 9.852]], "fractional_positions": {"Al": "0.0005 0.9973 0.0009; 0.1651 0.2491 0.9969; 0.0006 0.1684 0.2485; 0.1613 0.4132 0.2504; 0.9980 0.9994 0.5005; 0.1660 0.2531 0.5020; 0.9966 0.1676 0.7502; 0.1630 0.4118 0.7471; 0.0013 0.4989 0.9965; 0.1695 0.7472 0.0041; 0.9973 0.6623 0.2515; 0.1634 0.9168 0.2476; 0.0005 0.5022 0.5032; 0.1484 0.7530 0.5000; 0.9974 0.6684 0.7525; 0.1590 0.9180 0.7582; 0.3315 0.9944 0.9955; 0.5003 0.2551 0.0090; 0.3307 0.1708 0.2465; 0.4979 0.4174 0.2354; 0.4945 0.2503 0.4955; 0.3332 0.1589 0.7552; 0.3277 0.5027 0.0114; 0.4967 0.7404 0.0028; 0.5073 0.9219 0.2501; 0.5157 0.7513 0.4973; 0.5004 0.9125 0.7564; 0.8312 0.2604 0.9948; 0.6656 0.1681 0.2562; 0.6700 0.9979 0.5043; 0.8343 0.2485 0.4996; 0.6652 0.1701 0.7435; 0.8373 0.4210 0.7479; 0.6720 0.5037 0.0042; 0.8365 0.7471 0.9978; 0.8306 0.9215 0.2567; 0.6689 0.5019 0.4975; 0.8363 0.7515 0.5024; 0.6768 0.6702 0.7484; 0.8419 0.9135 0.7490", "Ca": "0.3327 0.0017 0.4951; 0.5048 0.4098 0.7563; 0.3325 0.6704 0.7382; 0.6705 0.0060 0.9813", "Si": "0.3314 0.6597 0.2566; 0.3281 0.4929 0.4963; 0.8375 0.4175 0.2538; 0.6721 0.6640 0.2551", "N": "0.9957 0.0020 0.1941; 0.1625 0.2526 0.1895; 0.9997 0.1690 0.4416; 0.1667 0.4229 0.4404; 0.9997 0.0059 0.6939; 0.1634 0.2461 0.6970; 0.9949 0.1679 0.9462; 0.1680 0.4166 0.9450; 0.9898 0.4938 0.1961; 0.1765 0.7393 0.2027; 0.9935 0.6614 0.4408; 0.1400 0.9049 0.4318; 0.0021 0.5001 0.6948; 0.1380 0.7638 0.6873; 0.0034 0.6624 0.9514; 0.1635 0.9130 0.9563; 0.3339 0.9989 0.1996; 0.5021 0.2494 0.2008; 0.3272 0.1950 0.4310; 0.4931 0.4268 0.4403; 0.3290 0.9931 0.7257; 0.4944 0.2221 0.6802; 0.3348 0.1692 0.9518; 0.4985 0.4258 0.9954; 0.3230 0.5072 0.2067; 0.5031 0.7270 0.2041; 0.3324 0.6557 0.4406; 0.5250 0.9041 0.4349; 0.3124 0.4833 0.6656; 0.5304 0.7591 0.6823; 0.3306 0.6616 0.9673; 0.4806 0.8966 0.9488; 0.6711 0.0055 0.2103; 0.8316 0.2662 0.1957; 0.6684 0.1696 0.4474; 0.8357 0.4160 0.4327; 0.6723 0.0003 0.7054; 0.8350 0.2557 0.6906; 0.6637 0.2037 0.9317; 0.8358 0.4241 0.9428; 0.6853 0.5065 0.2039; 0.8222 0.7448 0.1976; 0.6741 0.6635 0.4314; 0.8345 0.9160 0.4495; 0.6917 0.5126 0.6824; 0.8375 0.7496 0.6930; 0.6685 0.6651 0.9458; 0.8605 0.9005 0.9373"}}, "run_times": ["one phase's search with PET-MAD, and its r²SCAN+rVV10 relaxations in our DFT code, 2 runs (96 atoms): 128 to 129 s each on 8 vCPUs (AMD EPYC).", "one phase's r²SCAN+rVV10 relaxations in our DFT code as a clamped film, with starts and steps from PET-MAD (96 atoms): 166 s on 8 vCPUs (Intel Xeon).", "r²SCAN+rVV10 relaxations and responses to fields and strains, for 1 phase, in our DFT code (96 atoms): 986 s on 16 vCPUs (Intel Xeon).", "the phases relaxed again in r²SCAN, in our DFT code, with steps from PET-MAD (96 atoms): 151 s on 8 vCPUs (Intel Xeon).", "r²SCAN relaxations and responses to fields and strains, for 1 phase, in our DFT code (96 atoms): 496 s on 16 vCPUs (AMD EPYC).", "the phases relaxed again in PBEsol, in our DFT code, with steps from PET-MAD (96 atoms): 110 s on 8 vCPUs (Intel Xeon).", "PBEsol relaxations and responses to fields and strains, for 1 phase, in our DFT code (96 atoms): 573 s on 16 vCPUs (Intel Xeon).", "the phases relaxed again in LDA, in our DFT code, with steps from PET-MAD (96 atoms): 53 s on 8 vCPUs (AMD EPYC).", "LDA relaxations and responses to fields and strains, for 1 phase, in our DFT code (96 atoms): 444 s on 16 vCPUs (AMD EPYC 9755).", "HSE06 single points in our DFT code, with a search for lower electronic states (96 atoms): 191 s on 16 vCPUs (Intel Xeon)."]}